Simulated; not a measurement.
{"formula": "CsInO2", "space_group": "I-42d", "property": "lattice thermal conductivity", "of": {"temperature_K": 300}, "method": {"name": "harmonic phonons by finite displacements in r²SCAN", "program": "Our DFT code for the forces and phonopy 4.13 for the interpolation, with our own scripts for the force constants and sums", "known_error": "In our tests of r²SCAN, 11 of 136 crystals with a measured structure had an imaginary mode, and in 7 crystals whose lowest mode was at 20i to 73i cm⁻¹, VASP's lay within 9 cm⁻¹ of it."}, "notes": ["Wavevectors q are in the reciprocal axes of the conventional cell.", "The remaining notes are on the crystal's structure and ground state.", "The gap of an oxide of Zn, Cd, In or tetravalent Sn in r²SCAN is often half the real one."], "values": {"conductivity_W_per_m_K": null}, "structure": {"cell": {"a": 6.335, "c": 8.382}, "sites": [["Cs", "4a", 0, 0, 0], ["In", "4b", 0, 0, 0.5], ["O", "8d", 0.374, 0.25, 0.125]], "relaxed_in": "r²SCAN", "starting_structure": "a calculated one from the Alexandria database"}, "ground_state": {"method": "r²SCAN", "program": "our DFT code", "energy_above_hull_meV_per_atom": 2, "magnetic_order": "none"}, "notes_on_the_results": {"notes": ["No conductivity was calculated, since the Boltzmann equation needs every phonon to be real.", "There are imaginary modes at 1 of the 4 wavevectors that were calculated. The lowest calculated mode is 21i cm⁻¹ at the zone-boundary point q = (0, 0, 1). It has 53% of its kinetic energy on Cs, 31% on O and 16% on In, and moves the atoms mostly perpendicular to c. O moves furthest. So the crystal would probably distort at 0 K, unless zero-point motion prevents it. Heat can make such a structure stable, which harmonic phonons can't show."]}, "run_times": {"this_property": ["Our DFT code, r²SCAN single point, 9 runs (8 atoms, 128 k-points): 9 to 29 s each on 4 vCPUs (Intel Xeon), summing to 3.0 min.", "Our DFT code, r²SCAN single point, 22 runs (16 atoms, 64 k-points): 6 to 35 s each on 16 vCPUs, summing to 4.9 min.", "Our DFT code, r²SCAN DFPT permittivity and Born charges with their ground state (8 atoms, 5×5×5 k-mesh, further k-points of its own for the field's response): 10 s on 16 vCPUs (Intel Xeon).", "phonopy, phonon spectrum and thermal properties from given force constants (8 atoms): 2 s on 4 vCPUs (Intel Xeon).", "phonopy, phonon density of states from given force constants (8 atoms): 2 s on 4 vCPUs (Intel Xeon).", "Together these used 94 vCPU-minutes."]}}